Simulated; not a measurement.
{"formula": "SrLa2Pt2", "space_group": "P4/mbm", "property": "plasma frequency and Fermi velocity", "method": {"name": "r²SCAN", "program": "The DFT code and BoltzTraP2 26.3.1", "known_error": "In our tests on 28 metals, its plasma frequencies missed the measured ones by 13% in the median and were mostly too high, most of all in the magnets Fe and FeSn, at 1.7 and 2.6 times the measured."}, "notes": ["BoltzTraP2 interpolated the bands from 1248 irreducible k-points. The sums over the Fermi surface are at 300 K, without spin–orbit coupling. The plasma frequency is Drude's, unscreened. All electrons are taken to have one mean free path λ, which isn't calculated. Correlations that make electrons heavier are left out."], "structure": {"cell": {"a": 8.198, "c": 4.122}, "sites": [["Sr", "2a", 0, 0, 0], ["La", "4h", 0.155, 0.655, 0.5], ["Pt", "4g", 0.3627, 0.8627, 0]], "relaxed_in": "r²SCAN", "starting_structure": "a calculated one from the Alexandria database"}, "values": {"plasma_frequency_eV": 2.79, "rms_fermi_velocity_1e5_m_per_s": 3.16, "resistivity_times_mean_free_path_1e-16_ohm_m2": 22.0, "lowest_plasma_frequency_eV": 2.73, "highest_plasma_frequency_eV": 2.82, "resistivity_times_mean_free_path_along_best_axis_1e-16_ohm_m2": 21.8, "resistivity_times_mean_free_path_along_worst_axis_1e-16_ohm_m2": 22.5}, "ground_state": {"method": "r²SCAN", "program": "dft", "energy_above_hull_meV_per_atom": 83, "magnetic_order": "none"}, "notes_on_the_results": {"notes": ["The plasma frequency is 2.82 eV in the ab plane and 2.73 along c, with a root mean square of 2.79. On their own k-mesh, these sums have 0.83 states per eV and atom at the Fermi level.", "The resistivity times λ is 21.8 × 10⁻¹⁶ Ω m² in the ab plane and 22.5 along c, with a harmonic mean of 22.0."]}, "run_times": {"this_property": ["r²SCAN single point with band energies (10 atoms, 160 k-points, bands at 40 k-points): 25 s on 4 vCPUs (AMD EPYC).", "r²SCAN single point with band energies, 8 runs (10 atoms, 160 k-points): from 14 s (bands at 90 k-points) to 46 s (bands at 1,248 k-points) on 16 vCPUs (AMD EPYC), summing to 3.2 min.", "BoltzTraP2, band interpolation and Boltzmann transport, 5 runs (10 atoms, 6 bands): from 2 s (90 irreducible k-points) to 12 s (1,248 irreducible k-points) on 4 vCPUs (Intel Xeon), summing to 24 s.", "Together these used 54 vCPU-minutes."]}}